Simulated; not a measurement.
{"formula": "MnPt", "space_group": "P4/mmm", "property": "relaxed structure and ground state", "method": {"name": "r²SCAN", "program": "ABINIT 10.8.3", "in_general": "The crystal is relaxed with density functional theory in ABINIT, a plane-wave PAW code, using r²SCAN, a meta-GGA functional, with spin. DFT starts from a learned potential's guess (PET-MAD or PET-OMat) where that lies near the starting structure, and from the starting structure too where the guess goes far. A few collinear magnetic orders are tried wherever a moment survives, and the relaxation keeps the starting symmetry unless such an order lowers it. All this is at 0 K, for perfectly ordered crystals, without zero-point energy, spin–orbit coupling, a Hubbard U or long-range dispersion forces. ABINIT's PAW files are the JTH set, which was made with PBE.", "caveats": ["In our tests r²SCAN made most magnetic metals' net moments too large, a few by over half. A weak moment can be several times too large, and even a large one may not be real."]}, "notes": ["In our tests r²SCAN made most magnetic metals' net moments too large, a few by over half. A weak moment can be several times too large, and even a large one may not be real."], "values": {"volume_Å3_per_atom": 15.05, "density_g_per_cm3": 13.79, "formation_energy_eV_per_atom": -0.733, "band_gap_eV": 0.0, "magnetic_order": "antiferromagnetic", "net_spin_moment_μB_per_formula_unit": 0.0, "largest_atomic_spin_moment_μB": 4.1}, "structure": {"cell": {"a": 2.952, "c": 3.453}, "sites": [["Mn", "1a", 0, 0, 0], ["Pt", "1d", 0.5, 0.5, 0.5]], "relaxed_in": "r²SCAN", "starting_structure": "a measured one from the Crystallography Open Database", "before_relaxation": {"space_group": "P4/mmm", "cell": {"a": 2.83, "c": 3.66}, "sites": [["Mn", "1a", 0, 0, 0], ["Pt", "1d", 0.5, 0.5, 0.5]]}}, "measured": ["Measured at an unlisted temperature: a = 2.830 Å and c = 3.660 Å (Philosophical Magazine, Serie 8 10, 291, 1964; COD 1523307). The relaxed volume is 2.6% larger."], "notes_on_the_results": {"notes": ["Relaxed MnPt: space group P4/mmm, 2 atoms in the primitive cell, 15.05 Å³ per atom, 13.79 g/cm³", "Neighbours: Mn has 8 Pt at 2.71 Å and 4 Mn at 2.95 Å [cuboctahedron]. Pt has 8 Mn at 2.71 Å and 4 Pt at 2.95 Å [cuboctahedron].", "Formation energy: −0.733 eV per atom, from antiferromagnetic δ-Mn (space group Im-3m, lower in r²SCAN than its usual form) and fcc Pt (space group Fm-3m).", "Magnetism: antiferromagnetic, with no net moment. Spins are opposed in all of the Mn–Mn pairs at 2.95 Å and in none at 3.45 Å. The spins form alternating (110) layers, 2.1 Å apart. The moments within atomic spheres, whose radii are about 0.4 of each atom's shortest bond and so grow with it, are Mn ±4.10 μB.", "This is the lowest state found from ten collinear starts. On the structure relaxed from parallel spins, rougher runs with fewer k-points give the states these energies in meV per Mn, by the share of Mn–Mn pairs that are opposed: this order (all at 2.95 Å, none at 3.45 Å and none at 4.18 Å), −120; half at 2.95 Å, none at 3.45 Å and all at 4.18 Å, −86; 3/4 at 2.95 Å, none at 3.45 Å and half at 4.18 Å, −84; all at 2.95 Å, all at 3.45 Å and none at 4.18 Å, −78; parallel, 0. With the full k-points, this state lies 121 meV per Mn below parallel spins. Relaxing this state failed or led to another, so its structure is not its own minimum. The list leaves out further states, from −59 up.", "Band gap (r²SCAN): none, so it is a metal. Its electrons could fill whole bands, but these overlap the next by at least 1.62 eV. The density of states at the Fermi level, averaged over about 0.1 eV, is 0.08 per eV per atom."]}, "run_times": {"this_calculation": ["ABINIT, r²SCAN single point, 17 runs (spin-polarised): from 62 s (2 atoms, 150 k-points, light settings) to 15 min (8 atoms, 400 k-points, light settings) on 16 vCPUs, summing to 81 min.", "The learned potential PET-OMat, finite-difference Hessian to precondition DFT's relaxation, 6 runs: from 9 s (2 atoms) to 12 s (4 atoms) on 4 vCPUs (Intel Xeon), summing to 62 s.", "ABINIT, r²SCAN relaxation, 10 runs (spin-polarised): from 8.7 min (2 atoms, 1,536 k-points, 3 steps) to 24 min (4 atoms, 300 k-points, 5 steps) on 16 vCPUs, summing to 2.4 h.", "ABINIT, r²SCAN single point with band energies (4 atoms, 1,782 k-points, bands at 193 k-points, spin-polarised): 13 min on 16 vCPUs (AMD EPYC).", "Together these used 64 vCPU-hours."]}}